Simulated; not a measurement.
{"material": "amorphous SiO₂/largely crystalline HfO₂ with an oxide layer of 75% Li and 25% Eu", "family": "dipole layers between amorphous silica and largely crystalline hafnia", "design": {"dopant": "Li", "codopant": "Eu", "share": 25}, "added_cations_1e14_per_cm2": {"Eu": 1.81, "Li": 5.44}, "method": "Learned potentials made this structure. NEP89 quenched the two films, and PET-MAD relaxed them, and then, with every mass set to 25 u, melted the middle of the stack at 5000 K, held it at 3200 K for 4.5 ps, cooled it to 1400 K in 9 ps and then to 100 K, and relaxed it. r²SCAN in VASP at 420 eV (PAW, Γ point, dipole correction) then relaxed it for up to 12 steps, towards 0.12 eV/Å. Atoms tagged 0 stayed where the potentials put them, and those tagged 2 moved as one body. A threshold shift is the vacuum step of a blank, which is the same stack with a layer of HfO₂, less this stack's. The learned potential is poor for open 4f shells, so it melted Y in place of Eu, and only the DFT relaxation tells the two apart. There Eu is trivalent, with its 4f electrons held in the core, so their levels are left out of the gap. Our DFT code has no PAW file of Eu, Gd or Yb with 4f in the core, so VASP calculated these cells. The undoped ones are our DFT code's.", "check_against_measurements": "This method missed its check: for six elements, differences between mean shifts were 0.32 V off, where 0.25 was allowed and predicting no change gives 0.44. That supports a large change's direction, and not its size. The other quantities are unchecked. No measured shift was compared for Eu. No measured shift was compared for Li.", "limits": "There is no silicon channel, gate metal or fixed charge, and the layer was put at the interface by hand. The potentials have no explicit long-range electrostatics. PET-MAD's energies favour large dipoles more than r²SCAN's do, so it probably exaggerates differences between layers. The slab's free faces can set its gap. The melt's height is fixed by an assumed volume for each oxide, which the added thickness mostly repeats.", "note": "This is one small glass. Its step scatters from glass to glass by 0.6 to 1.2 V, depending on the layer, so only the mean of many is a prediction. A state's shares are of its weight inside VASP's PAW spheres, and another division would give other shares.", "zero_of_the_shifts": "The blank only adds HfO₂ to HfO₂, which should shift nothing, yet its vacuum step lies 0.26 ± 0.05 V from that of the stack with no layer, for an unknown cause. So the zero of these shifts is unsure by about that much, and those from the blank were mostly more negative than the measured ones.", "threshold_shift_of_all_cells_V": {"mean": -0.708, "standard_error": 0.075, "cells": 128, "mean_from_the_stack_with_no_layer": -0.443}, "r2SCAN": {"vacuum_step_hafnia_less_silica_eV": -0.339, "slab_gap_eV": 4.019, "highest_filled_state_shares": {"O": 0.89, "Si": 0.0, "Hf": 0.06, "Li": 0.0, "Eu": 0.05}, "lowest_empty_state_shares": {"O": 0.15, "Si": 0.0, "Hf": 0.85, "Li": 0.0, "Eu": 0.0}, "threshold_shift_V": -1.012, "largest_force_left_eV_per_angstrom": 0.151, "dopants": {"Eu": {"effective_coordination_number": 4.47, "oxygen_bond_angstrom": 2.256, "share_of_its_oxygens_on_Si": 0.5, "share_of_its_oxygens_on_Hf": 0.5}, "Li": {"effective_coordination_number": 2.83, "oxygen_bond_angstrom": 1.944, "share_of_its_oxygens_on_Si": 0.44, "share_of_its_oxygens_on_Hf": 0.69}}, "Si_O_Si_bridges": 44, "oxygens_on_one_Si": 8, "O_O_bonds": 0}, "structure_from_the_learned_potentials": {"cell_angstrom": [10.5, 10.5, 28.0], "elements": "O O O O Si O O Si O Si O Si O O O O O Si Si O O Si Si Si O Si O O O Si O O O Si Si O O O Si O Si O O Si O Si O O Si O O O O O Si O O O O O O Si O Si Si O O O Si O O Si O O Hf O O O O O Hf O Hf Hf O O O Hf Hf O Hf Hf O O Hf Hf O O O O O O O O O Hf O O Hf Hf O O O O O O O Hf O O O Hf Hf Hf O Hf Hf O O O Hf O O O Hf O O O Hf O Hf O Hf O Li Eu O O O O Li Li Li Li Eu O Li O", "tags": "11101010110011101010101001111111010100000111000000000001100111001111000111221212221211212222211111112212122121221211212111211122221221122111212211111111111111", "positions_angstrom": [[2.654, 5.586, 11.767], [7.817, 8.156, 10.035], [9.631, 1.819, 12.206], [5.884, 2.443, 5.696], [1.952, 3.002, 13.865], [0.564, 1.267, 5.611], [7.136, 1.896, 12.461], [8.22, 1.629, 8.496], [8.839, 5.939, 9.485], [3.145, 5.942, 10.295], [4.979, 0.571, 7.462], [3.121, 4.092, 7.879], [8.629, 5.718, 16.598], [0.645, 8.68, 10.268], [0.637, 7.293, 12.632], [8.508, 2.124, 5.457], [8.537, 9.018, 12.694], [9.2, 8.319, 6.074], [1.706, 8.192, 9.16], [8.0, 7.351, 5.468], [5.519, 0.821, 10.053], [5.835, 0.018, 8.715], [7.663, 8.073, 11.699], [1.862, 1.843, 8.974], [3.276, 1.653, 5.828], [4.409, 8.019, 9.13], [8.342, 1.944, 10.022], [3.534, 4.679, 9.348], [0.036, 5.132, 11.415], [1.171, 5.688, 12.432], [8.2, 4.081, 11.342], [1.922, 6.611, 9.49], [7.012, 6.582, 7.744], [8.99, 5.445, 11.032], [3.934, 6.487, 6.366], [3.128, 8.97, 9.369], [9.583, 1.3, 7.693], [5.411, 6.386, 5.672], [4.66, 1.943, 6.646], [0.157, 7.94, 5.424], [6.974, 6.236, 6.143], [0.716, 10.251, 12.26], [3.188, 1.792, 9.905], [8.279, 2.476, 11.542], [1.915, 0.639, 7.882], [9.534, 1.0, 6.09], [1.792, 3.168, 8.011], [2.84, 7.321, 5.507], [8.152, 7.243, 8.705], [7.395, 0.229, 8.308], [2.162, 9.77, 5.621], [4.149, 7.168, 7.808], [7.429, 4.682, 5.825], [3.195, 5.057, 6.591], [1.643, 8.293, 6.004], [4.242, 0.636, 12.343], [4.472, 6.889, 10.304], [9.048, 9.944, 5.822], [7.467, 2.858, 7.738], [8.378, 6.575, 12.058], [4.908, 2.997, 11.457], [4.382, 1.534, 11.025], [4.41, 3.12, 7.735], [1.981, 0.748, 6.236], [0.603, 1.312, 11.723], [0.7, 1.543, 10.091], [5.674, 8.935, 8.892], [1.329, 4.639, 13.688], [7.337, 3.072, 6.13], [9.196, 7.953, 7.676], [1.437, 8.235, 7.601], [1.174, 8.728, 11.842], [0.478, 6.877, 15.344], [0.485, 8.754, 18.937], [2.172, 0.664, 22.148], [0.42, 7.063, 22.572], [3.897, 3.928, 18.834], [2.176, 9.911, 20.564], [7.726, 0.549, 17.925], [5.673, 9.918, 20.56], [9.172, 0.666, 22.146], [5.673, 7.392, 20.761], [9.171, 9.805, 18.415], [5.672, 0.668, 22.144], [6.075, 3.963, 16.716], [6.515, 1.837, 15.04], [5.672, 2.142, 20.754], [7.065, 2.23, 16.876], [7.424, 8.505, 21.044], [7.423, 4.623, 22.517], [5.672, 5.918, 22.149], [0.424, 3.251, 21.046], [3.924, 4.622, 22.521], [0.446, 3.433, 18.871], [7.329, 7.287, 17.159], [0.652, 2.353, 16.923], [0.116, 0.539, 17.817], [2.573, 6.538, 17.431], [4.134, 7.832, 14.811], [5.339, 6.517, 17.445], [0.423, 4.621, 22.517], [9.173, 7.386, 20.751], [1.009, 2.249, 14.942], [7.426, 7.065, 22.571], [1.819, 4.009, 16.702], [7.424, 3.255, 21.043], [2.173, 7.384, 20.758], [0.228, 5.957, 18.406], [3.922, 8.503, 21.048], [9.054, 4.646, 18.263], [7.423, 9.873, 22.519], [0.421, 9.87, 22.515], [6.147, 4.618, 13.814], [2.173, 2.134, 20.756], [5.353, 1.391, 17.726], [3.927, 9.176, 18.741], [3.921, 7.064, 22.576], [5.78, 4.807, 18.46], [9.174, 2.137, 20.756], [7.416, 8.684, 18.919], [7.372, 3.399, 18.91], [2.029, 4.844, 18.447], [3.922, 3.254, 21.046], [4.018, 7.927, 16.74], [5.817, 8.97, 16.825], [2.052, 10.203, 18.388], [2.172, 5.914, 22.149], [5.672, 4.67, 20.562], [3.922, 1.814, 22.572], [3.924, 9.872, 22.521], [5.518, 2.875, 13.556], [7.422, 1.815, 22.569], [9.17, 9.914, 20.561], [7.194, 7.15, 15.12], [5.837, 10.139, 18.414], [9.174, 4.664, 20.56], [0.423, 1.812, 22.575], [2.73, 8.546, 12.001], [0.673, 7.49, 17.164], [7.477, 5.959, 18.758], [9.172, 5.917, 22.143], [2.123, 8.994, 16.795], [0.424, 8.5, 21.043], [2.175, 4.663, 20.565], [3.908, 2.519, 17.34], [4.433, 9.081, 13.063], [9.126, 2.978, 16.912], [6.138, 8.102, 12.193], [1.692, 2.278, 12.412], [3.524, 3.069, 14.165], [7.108, 4.978, 15.381], [1.693, 5.397, 15.416], [8.195, 0.397, 13.12], [5.2, 3.693, 9.768], [9.139, 7.446, 14.372], [2.424, 1.45, 17.648], [5.847, 6.491, 13.932], [9.202, 8.45, 16.86]]}, "structure_after_r2SCAN": {"cell_angstrom": [10.5, 10.5, 28.0], "elements": "O O O O Si O O Si O Si O Si O O O O O Si Si O O Si Si Si O Si O O O Si O O O Si Si O O O Si O Si O O Si O Si O O Si O O O O O Si O O O O O O Si O Si Si O O O Si O O Si O O Hf O O O O O Hf O Hf Hf O O O Hf Hf O Hf Hf O O Hf Hf O O O O O O O O O Hf O O Hf Hf O O O O O O O Hf O O O Hf Hf Hf O Hf Hf O O O Hf O O O Hf O O O Hf O Hf O Hf O Li Eu O O O O Li Li Li Li Eu O Li O", "tags": "11101010110011101010101001111111010100000111000000000001100111001111000111221212221211212222211111112212122121221211212111211122221221122111212211111111111111", "positions_angstrom": [[2.697, 5.677, 11.756], [7.845, 8.221, 9.972], [9.592, 1.901, 12.188], [5.884, 2.443, 5.696], [1.889, 3.338, 13.794], [0.564, 1.267, 5.611], [7.085, 1.998, 12.431], [8.22, 1.629, 8.496], [8.811, 5.946, 9.476], [3.164, 6.012, 10.274], [4.979, 0.571, 7.462], [3.121, 4.092, 7.879], [8.483, 6.286, 16.257], [0.76, 8.96, 10.232], [0.766, 7.534, 12.504], [8.508, 2.124, 5.457], [8.492, 9.198, 12.56], [9.2, 8.319, 6.074], [1.759, 8.326, 9.148], [8.0, 7.351, 5.468], [5.489, 0.759, 10.082], [5.835, 0.018, 8.715], [7.645, 8.207, 11.612], [1.862, 1.843, 8.974], [3.276, 1.653, 5.828], [4.459, 8.042, 9.101], [8.309, 2.02, 10.008], [3.501, 4.753, 9.308], [0.057, 5.333, 11.387], [1.204, 5.933, 12.362], [8.249, 4.17, 11.374], [1.928, 6.76, 9.569], [7.012, 6.582, 7.744], [8.997, 5.543, 11.039], [3.934, 6.487, 6.366], [3.215, 9.047, 9.278], [9.583, 1.3, 7.693], [5.411, 6.386, 5.672], [4.66, 1.943, 6.646], [0.157, 7.94, 5.424], [6.974, 6.236, 6.143], [0.795, 10.466, 12.292], [3.189, 1.822, 9.89], [8.245, 2.564, 11.527], [1.915, 0.639, 7.882], [9.534, 1.0, 6.09], [1.792, 3.168, 8.011], [2.84, 7.321, 5.507], [8.152, 7.243, 8.705], [7.395, 0.229, 8.308], [2.162, 9.77, 5.621], [4.149, 7.168, 7.808], [7.429, 4.682, 5.825], [3.195, 5.057, 6.591], [1.643, 8.293, 6.004], [4.289, 1.06, 12.395], [4.522, 6.909, 10.265], [9.048, 9.944, 5.822], [7.467, 2.858, 7.738], [8.356, 6.704, 12.016], [5.023, 3.199, 11.198], [4.445, 1.714, 10.94], [4.41, 3.12, 7.735], [1.981, 0.748, 6.236], [0.603, 1.5, 11.726], [0.687, 1.638, 10.082], [5.732, 8.926, 8.818], [1.292, 4.963, 13.671], [7.337, 3.072, 6.13], [9.196, 7.953, 7.676], [1.437, 8.235, 7.601], [1.31, 8.984, 11.807], [0.451, 7.351, 15.206], [0.3, 9.356, 18.714], [1.994, 1.326, 21.901], [0.242, 7.724, 22.325], [3.727, 4.53, 18.614], [1.997, 10.572, 20.317], [7.562, 1.105, 17.67], [5.495, 10.58, 20.313], [8.993, 1.327, 21.899], [5.494, 8.052, 20.514], [8.987, 10.356, 18.177], [5.494, 1.329, 21.898], [5.869, 4.524, 16.502], [6.378, 2.267, 14.939], [5.494, 2.802, 20.508], [6.913, 2.813, 16.723], [7.245, 9.166, 20.797], [7.245, 5.284, 22.27], [5.494, 6.579, 21.902], [0.246, 3.912, 20.799], [3.745, 5.283, 22.274], [0.26, 4.04, 18.647], [7.094, 7.883, 16.894], [0.479, 2.91, 16.768], [-0.07, 1.102, 17.593], [2.402, 7.113, 17.299], [3.834, 8.225, 14.731], [5.145, 7.116, 17.302], [0.244, 5.282, 22.27], [8.995, 8.047, 20.504], [0.911, 2.597, 14.843], [7.247, 7.726, 22.324], [1.692, 4.539, 16.496], [7.245, 3.916, 20.796], [1.994, 8.045, 20.511], [0.045, 6.531, 18.161], [3.743, 9.164, 20.801], [8.894, 5.257, 17.992], [7.245, 10.534, 22.272], [0.243, 10.531, 22.268], [6.057, 4.894, 13.537], [1.994, 2.795, 20.51], [5.205, 2.004, 17.578], [3.754, 9.78, 18.534], [3.742, 7.725, 22.329], [5.596, 5.394, 18.228], [8.995, 2.798, 20.51], [7.221, 9.288, 18.677], [7.208, 4.025, 18.678], [1.855, 5.408, 18.224], [3.744, 3.915, 20.799], [3.808, 8.493, 16.62], [5.608, 9.557, 16.58], [1.862, 10.795, 18.185], [1.994, 6.575, 21.903], [5.494, 5.33, 20.315], [3.744, 2.475, 22.325], [3.746, 10.533, 22.274], [5.435, 3.127, 13.382], [7.243, 2.476, 22.323], [8.992, 10.575, 20.314], [6.864, 7.628, 14.903], [5.664, 10.73, 18.181], [8.995, 5.325, 20.313], [0.244, 2.473, 22.328], [2.88, 8.875, 11.93], [0.525, 8.072, 16.976], [7.331, 6.552, 18.426], [8.994, 6.578, 21.896], [1.953, 9.572, 16.614], [0.245, 9.161, 20.796], [1.996, 5.324, 20.318], [3.732, 3.108, 17.093], [4.577, 9.443, 13.098], [8.963, 3.574, 16.707], [6.104, 8.216, 12.052], [1.607, 2.601, 12.341], [3.471, 3.37, 14.051], [6.796, 5.478, 15.172], [1.788, 5.985, 15.27], [8.275, 0.527, 13.046], [5.378, 4.028, 9.629], [8.997, 7.561, 14.3], [2.242, 2.046, 17.506], [5.779, 6.73, 13.444], [9.027, 8.965, 16.655]]}, "run_times": ["melt and quench of 2 cells with the learned potential PET-MAD, 64 runs (158 atoms): 2,385 to 8,023 s each on 4 vCPUs (AMD EPYC, Intel Xeon).", "r²SCAN relaxation in VASP, 128 runs (158 atoms): 841 to 3,343 s each on 16 vCPUs (AMD EPYC, Intel Xeon).", "HSE06 single point in VASP, 4 runs (158 atoms): 1,158 to 1,667 s each on 16 vCPUs (AMD EPYC, Intel Xeon)."]}